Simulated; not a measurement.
{"series": "Selective deposition: a molecule's loss from a layer of CF₃COOH [trifluoroacetic acid] on each surface, by H₂O [water]", "what_changes": "the surface", "about": "These values are gathered from the members' own records, and the series may have further members that aren't given here. A pair of members is compared in the methods that have both. The methods disagree on it if two put it in opposite orders, each by more than any stated margin, and it's otherwise too close to tell if one is within that margin. Signs are counted likewise. A percentage is null where the mean size is within the margin. Agreement between methods doesn't show that they're right.", "quantities": [{"quantity": "the energy of the fastest reaction's top, from the reactants, in eV", "methods_and_checks": ["Each member is the first loss from one small, full layer, of a molecule from its better-held half (or of the nearest pairs, for a disulfide). A molecule's going back as it came is left out of the losses by heat. Which sorts were searched depends on what lies near those molecules, such as a proton of the face's, so a difference between members may be their packings' doing. A lower path, or another reaction altogether, may exist. Plane-wave PAW DFT on slabs in the DFT code. Learned potentials proposed the structures, r²SCAN+rVV10 converged them, and any other method is a single point on those. Energies have no zero-point terms. The fastest of the searched reactions is taken for each member, by transition-state theory at 250 °C and 10 Pa, so its sort can change along the series. No rate can exceed the gas's collisions with a site. A star marks what is bound to the surface, and an amorphous face is one small patch, whose sites may not be typical. A product can fall back until its by-product leaves, or until a further step uses it up, which is assumed to take a second. An H atom that splits off an arriving molecule on a metal is assumed not to return. This method's transition states missed our check against measurements: r²SCAN+rVV10 put 18 of 19, mostly of small molecules on silicon and metals, lower against the gas than experiments do, and was off by 0.38 eV on average (76% of their mean size, or 3.7 decades in a rate at 250 °C), and rev-vdW-DF2 by 0.30 eV (59%). A second check judged r²SCAN+rVV10's mean errors by pass marks that we fixed beforehand. Its measurements are mostly of small molecules, and its desorptions mostly of weakly bound ones, near 200 K. The 55 free-energy barriers to desorption from metals were 22% off, mostly too high, which passes, but is no better than guessing one value for all (rev-vdW-DF2 was 30% off, mostly too low, and misses). Without Au and Ag r²SCAN+rVV10's error is 32%, which would miss. The 31 on bare oxides and graphite were 18% off, which passes (rev-vdW-DF2 was 29% off, and misses). The 20 prefactors of desorption were 1.5 decades off, mostly too high, which only just passes, but is no better than guessing one value for all. The 16 free-energy barriers to a first reaction on metals were 26% off, mostly too low, which misses (rev-vdW-DF2 was 26% off, mostly too low, and misses). The 14 free-energy barriers to a layer's decomposition on metals were 51% off, mostly too high, which misses, and is no better than guessing one value for all (rev-vdW-DF2 was 50% off, and misses). The worst was four times too high, in a perfect layer that left its fragments no free site, and 3 more layers gave no value. The 10 chances that a precursor reacts at a collision were 4.2 decades off, too high in 8, which misses, and is no better than guessing one value for all (rev-vdW-DF2 was 4.0 decades off, too high in 8, and misses). About half of those references are our estimates from the dose that saturates a face, whereas the calculation is for its best site. The 12 chances that H₂ or CH₄ reacts at a collision with a metal were 1.6 decades off, too high in 12, which passes (rev-vdW-DF2 was 1.0 decades off, too high in 10, and passes). The 43 full layers' densities were 27% off, which misses. On metals the outcome was right for 42 of 43 molecules that react on heating, and 18 of 27 that leave whole, which misses. Another 5 of its slowest cases hadn't ended. No rate was checked for a precursor of Mo, Ru or Hf, on a native oxide, or for any precursor on a layer. These are calculated steps on ideal slabs, and no forecast of whether or where a film grows, even where the methods agree. A rule that we built on such steps called 22 of 50 published cases of selective deposition rightly (44%), where always saying “no selectivity” gets 25."], "members": [{"member": "amorphous HfO₂ with 6.7 OH per nm²", "note": "C₂F₃O₂* + H₂O → CF₃COOH + OH*. A stretch of its way has no located saddle, and a higher one may lie there. In r²SCAN+rVV10 its products lie 0.88 eV above that top, which can matter more to its rate. The layer is crowded, in that its weakest molecule gains 0.7 eV less than a lone one in r²SCAN+rVV10. Any one molecule's loss can relieve that, so a fast loss may only thin the layer. The energy of C₂F₃O₂* + H₂O → CF₃COOH + OH* with its by-product in the gas is that of the settled product, which is taken to form as that leaves. No barrier to its settling was searched for, so the rate is an upper limit. ", "r²SCAN+rVV10": 0.33, "rev-vdW-DF2": 0.46, "optB88-vdW": 0.37, "HSE06-D3(BJ)": 0.54, "ωB97M-V": 0.41}, {"member": "amorphous SiO₂ with 4.1 OH per nm²", "note": "C₂F₃O₂* + H₂O → CF₃COOH + OH*. Its top has no imaginary vibration among the atoms that were moved, so it's very flat, or needs more of the face to move. Where a top has no imaginary vibration, its softest one is taken as the reaction's. The layer is crowded, in that its weakest molecule gains 0.3 eV less than a lone one in r²SCAN+rVV10. Any one molecule's loss can relieve that, so a fast loss may only thin the layer.", "r²SCAN+rVV10": 0.14, "rev-vdW-DF2": 0.18, "optB88-vdW": 0.16, "HSE06-D3(BJ)": 0.25, "ωB97M-V": 0.28}, {"member": "amorphous Si₃N₄ with 4.3 NH₂ and 4.3 NH per nm²", "note": "C₂F₃O₂* + H₂O → CF₃COOH + OH*. A stretch of its way has no located saddle, and a higher one may lie there. The layer is crowded, in that its weakest molecule gains 0.5 eV less than a lone one in r²SCAN+rVV10. Any one molecule's loss can relieve that, so a fast loss may only thin the layer.", "r²SCAN+rVV10": 0.08, "rev-vdW-DF2": 0.17, "optB88-vdW": 0.12, "HSE06-D3(BJ)": 0.31, "ωB97M-V": 0.25}, {"member": "bare Cu(111)", "note": "C₂F₃O₂* + H₂O → CF₃COOH + OH*. In r²SCAN+rVV10 its products lie 0.86 eV above that top, which can matter more to its rate. Its cell is the wider one. The face has rearranged under the bound molecule, in that 3 of its Cu–O bonds parted. The binding includes that, and no barrier to it was searched for. ", "r²SCAN+rVV10": -0.18, "rev-vdW-DF2": -0.01, "optB88-vdW": -0.05}, {"member": "bare Ru(0001)", "note": "C₂F₃O₂* + H₂O → CF₃COOH + OH*. Its cell is the wider one. The layer is crowded, in that its weakest molecule gains 0.7 eV less than a lone one in r²SCAN+rVV10. Any one molecule's loss can relieve that, so a fast loss may only thin the layer. ", "r²SCAN+rVV10": -0.1, "rev-vdW-DF2": 0.09, "optB88-vdW": 0.07}, {"member": "bare W(110)", "note": "C₂F₃O* + H₂O → C₂HF₃O + OH*. In r²SCAN+rVV10 its products lie 0.99 eV above that top, which can matter more to its rate. Its cell is the wider one. The layer is crowded, in that its weakest molecule gains 0.9 eV less than a lone one in r²SCAN+rVV10. Any one molecule's loss can relieve that, so a fast loss may only thin the layer. ", "r²SCAN+rVV10": -0.12, "rev-vdW-DF2": 0.04, "optB88-vdW": 0.04}], "agreement": {"margin": 0.03, "all methods": {"on_each_member's_sign": {"agree": 3, "disagree": 2, "too_close_to_tell": 1}, "on_each_pair's_order": {"agree": 13, "disagree": 1, "too_close_to_tell": 1}}, "rev-vdW-DF2 against r²SCAN+rVV10": {"on_each_member's_sign": {"agree": 3, "disagree": 2, "too_close_to_tell": 1}, "on_each_pair's_order": {"agree": 13, "disagree": 0, "too_close_to_tell": 2}, "mean_difference": 0.13, "mean_absolute_difference_as_percent_of_the_mean_size": 82.1, "mean_absolute_difference_in_changes_between_members_as_percent_of_their_mean_size": 29.1}, "optB88-vdW against r²SCAN+rVV10": {"on_each_member's_sign": {"agree": 4, "disagree": 2}, "on_each_pair's_order": {"agree": 14, "disagree": 0, "too_close_to_tell": 1}, "mean_difference": 0.0933, "mean_absolute_difference_as_percent_of_the_mean_size": 58.9, "mean_absolute_difference_in_changes_between_members_as_percent_of_their_mean_size": 34.2}, "HSE06-D3(BJ) against r²SCAN+rVV10": {"on_each_member's_sign": {"agree": 3, "disagree": 0}, "on_each_pair's_order": {"agree": 2, "disagree": 1}, "mean_difference": 0.183, "mean_absolute_difference_as_percent_of_the_mean_size": 100.0, "mean_absolute_difference_in_changes_between_members_as_percent_of_their_mean_size": 48.0}, "ωB97M-V against r²SCAN+rVV10": {"on_each_member's_sign": {"agree": 3, "disagree": 0}, "on_each_pair's_order": {"agree": 2, "disagree": 0, "too_close_to_tell": 1}, "mean_difference": 0.13, "mean_absolute_difference_as_percent_of_the_mean_size": 70.9, "mean_absolute_difference_in_changes_between_members_as_percent_of_their_mean_size": 36.0}}}, {"quantity": "the fastest reaction's barrier from the bound molecule, in eV", "methods_and_checks": ["Each member is the first loss from one small, full layer, of a molecule from its better-held half (or of the nearest pairs, for a disulfide). A molecule's going back as it came is left out of the losses by heat. Which sorts were searched depends on what lies near those molecules, such as a proton of the face's, so a difference between members may be their packings' doing. A lower path, or another reaction altogether, may exist. Plane-wave PAW DFT on slabs in the DFT code. Learned potentials proposed the structures, r²SCAN+rVV10 converged them, and any other method is a single point on those. Energies have no zero-point terms. The fastest of the searched reactions is taken for each member, by transition-state theory at 250 °C and 10 Pa, so its sort can change along the series. No rate can exceed the gas's collisions with a site. A star marks what is bound to the surface, and an amorphous face is one small patch, whose sites may not be typical. A product can fall back until its by-product leaves, or until a further step uses it up, which is assumed to take a second. An H atom that splits off an arriving molecule on a metal is assumed not to return. This method's transition states missed our check against measurements: r²SCAN+rVV10 put 18 of 19, mostly of small molecules on silicon and metals, lower against the gas than experiments do, and was off by 0.38 eV on average (76% of their mean size, or 3.7 decades in a rate at 250 °C), and rev-vdW-DF2 by 0.30 eV (59%). A second check judged r²SCAN+rVV10's mean errors by pass marks that we fixed beforehand. Its measurements are mostly of small molecules, and its desorptions mostly of weakly bound ones, near 200 K. The 55 free-energy barriers to desorption from metals were 22% off, mostly too high, which passes, but is no better than guessing one value for all (rev-vdW-DF2 was 30% off, mostly too low, and misses). Without Au and Ag r²SCAN+rVV10's error is 32%, which would miss. The 31 on bare oxides and graphite were 18% off, which passes (rev-vdW-DF2 was 29% off, and misses). The 20 prefactors of desorption were 1.5 decades off, mostly too high, which only just passes, but is no better than guessing one value for all. The 16 free-energy barriers to a first reaction on metals were 26% off, mostly too low, which misses (rev-vdW-DF2 was 26% off, mostly too low, and misses). The 14 free-energy barriers to a layer's decomposition on metals were 51% off, mostly too high, which misses, and is no better than guessing one value for all (rev-vdW-DF2 was 50% off, and misses). The worst was four times too high, in a perfect layer that left its fragments no free site, and 3 more layers gave no value. The 10 chances that a precursor reacts at a collision were 4.2 decades off, too high in 8, which misses, and is no better than guessing one value for all (rev-vdW-DF2 was 4.0 decades off, too high in 8, and misses). About half of those references are our estimates from the dose that saturates a face, whereas the calculation is for its best site. The 12 chances that H₂ or CH₄ reacts at a collision with a metal were 1.6 decades off, too high in 12, which passes (rev-vdW-DF2 was 1.0 decades off, too high in 10, and passes). The 43 full layers' densities were 27% off, which misses. On metals the outcome was right for 42 of 43 molecules that react on heating, and 18 of 27 that leave whole, which misses. Another 5 of its slowest cases hadn't ended. No rate was checked for a precursor of Mo, Ru or Hf, on a native oxide, or for any precursor on a layer. These are calculated steps on ideal slabs, and no forecast of whether or where a film grows, even where the methods agree. A rule that we built on such steps called 22 of 50 published cases of selective deposition rightly (44%), where always saying “no selectivity” gets 25."], "members": [{"member": "amorphous HfO₂ with 6.7 OH per nm²", "note": "C₂F₃O₂* + H₂O → CF₃COOH + OH*. A stretch of its way has no located saddle, and a higher one may lie there. In r²SCAN+rVV10 its products lie 0.88 eV above that top, which can matter more to its rate. The layer is crowded, in that its weakest molecule gains 0.7 eV less than a lone one in r²SCAN+rVV10. Any one molecule's loss can relieve that, so a fast loss may only thin the layer. The energy of C₂F₃O₂* + H₂O → CF₃COOH + OH* with its by-product in the gas is that of the settled product, which is taken to form as that leaves. No barrier to its settling was searched for, so the rate is an upper limit. ", "r²SCAN+rVV10": 1.6, "rev-vdW-DF2": 1.55, "optB88-vdW": 1.56, "HSE06-D3(BJ)": 1.67, "ωB97M-V": 1.69}, {"member": "amorphous SiO₂ with 4.1 OH per nm²", "note": "C₂F₃O₂* + H₂O → CF₃COOH + OH*. Its top has no imaginary vibration among the atoms that were moved, so it's very flat, or needs more of the face to move. Where a top has no imaginary vibration, its softest one is taken as the reaction's. The layer is crowded, in that its weakest molecule gains 0.3 eV less than a lone one in r²SCAN+rVV10. Any one molecule's loss can relieve that, so a fast loss may only thin the layer.", "r²SCAN+rVV10": 0.76, "rev-vdW-DF2": 0.73, "optB88-vdW": 0.74, "HSE06-D3(BJ)": 0.77, "ωB97M-V": 0.81}, {"member": "amorphous Si₃N₄ with 4.3 NH₂ and 4.3 NH per nm²", "note": "C₂F₃O₂* + H₂O → CF₃COOH + OH*. A stretch of its way has no located saddle, and a higher one may lie there. The layer is crowded, in that its weakest molecule gains 0.5 eV less than a lone one in r²SCAN+rVV10. Any one molecule's loss can relieve that, so a fast loss may only thin the layer.", "r²SCAN+rVV10": 0.69, "rev-vdW-DF2": 0.74, "optB88-vdW": 0.76, "HSE06-D3(BJ)": 0.88, "ωB97M-V": 0.84}, {"member": "bare Cu(111)", "note": "C₂F₃O₂* + H₂O → CF₃COOH + OH*. In r²SCAN+rVV10 its products lie 0.86 eV above that top, which can matter more to its rate. Its cell is the wider one. The face has rearranged under the bound molecule, in that 3 of its Cu–O bonds parted. The binding includes that, and no barrier to it was searched for. ", "r²SCAN+rVV10": 0.77, "rev-vdW-DF2": 0.7, "optB88-vdW": 0.71}, {"member": "bare Ru(0001)", "note": "C₂F₃O₂* + H₂O → CF₃COOH + OH*. Its cell is the wider one. The layer is crowded, in that its weakest molecule gains 0.7 eV less than a lone one in r²SCAN+rVV10. Any one molecule's loss can relieve that, so a fast loss may only thin the layer. ", "r²SCAN+rVV10": 1.24, "rev-vdW-DF2": 1.15, "optB88-vdW": 1.16}, {"member": "bare W(110)", "note": "C₂F₃O* + H₂O → C₂HF₃O + OH*. In r²SCAN+rVV10 its products lie 0.99 eV above that top, which can matter more to its rate. Its cell is the wider one. The layer is crowded, in that its weakest molecule gains 0.9 eV less than a lone one in r²SCAN+rVV10. Any one molecule's loss can relieve that, so a fast loss may only thin the layer. ", "r²SCAN+rVV10": 0.79, "rev-vdW-DF2": 0.82, "optB88-vdW": 0.87}], "agreement": {"margin": 0.03, "all methods": {"on_each_member's_sign": {"agree": 6, "disagree": 0}, "on_each_pair's_order": {"agree": 10, "disagree": 2, "too_close_to_tell": 3}}, "rev-vdW-DF2 against r²SCAN+rVV10": {"on_each_member's_sign": {"agree": 6, "disagree": 0}, "on_each_pair's_order": {"agree": 10, "disagree": 1, "too_close_to_tell": 4}, "mean_difference": -0.0267, "mean_absolute_difference_as_percent_of_the_mean_size": 5.5, "mean_absolute_difference_in_changes_between_members_as_percent_of_their_mean_size": 17.0}, "optB88-vdW against r²SCAN+rVV10": {"on_each_member's_sign": {"agree": 6, "disagree": 0}, "on_each_pair's_order": {"agree": 10, "disagree": 1, "too_close_to_tell": 4}, "mean_difference": -0.00833, "mean_absolute_difference_as_percent_of_the_mean_size": 6.0, "mean_absolute_difference_in_changes_between_members_as_percent_of_their_mean_size": 20.1}, "HSE06-D3(BJ) against r²SCAN+rVV10": {"on_each_member's_sign": {"agree": 3, "disagree": 0}, "on_each_pair's_order": {"agree": 2, "disagree": 1}, "mean_difference": 0.09, "mean_absolute_difference_as_percent_of_the_mean_size": 8.9, "mean_absolute_difference_in_changes_between_members_as_percent_of_their_mean_size": 19.8}, "ωB97M-V against r²SCAN+rVV10": {"on_each_member's_sign": {"agree": 3, "disagree": 0}, "on_each_pair's_order": {"agree": 2, "disagree": 0, "too_close_to_tell": 1}, "mean_difference": 0.0967, "mean_absolute_difference_as_percent_of_the_mean_size": 9.5, "mean_absolute_difference_in_changes_between_members_as_percent_of_their_mean_size": 11.0}}}, {"quantity": "the fastest reaction's effective free-energy barrier G at 250 °C and 10 Pa, in eV, such that its rate for a site is (kT/h) exp(−G/kT)", "methods_and_checks": ["Each member is the first loss from one small, full layer, of a molecule from its better-held half (or of the nearest pairs, for a disulfide). A molecule's going back as it came is left out of the losses by heat. Which sorts were searched depends on what lies near those molecules, such as a proton of the face's, so a difference between members may be their packings' doing. A lower path, or another reaction altogether, may exist. Plane-wave PAW DFT on slabs in the DFT code. Learned potentials proposed the structures, r²SCAN+rVV10 converged them, and any other method is a single point on those. Energies have no zero-point terms. The fastest of the searched reactions is taken for each member, by transition-state theory at 250 °C and 10 Pa, so its sort can change along the series. No rate can exceed the gas's collisions with a site. A star marks what is bound to the surface, and an amorphous face is one small patch, whose sites may not be typical. A product can fall back until its by-product leaves, or until a further step uses it up, which is assumed to take a second. An H atom that splits off an arriving molecule on a metal is assumed not to return. This method's transition states missed our check against measurements: r²SCAN+rVV10 put 18 of 19, mostly of small molecules on silicon and metals, lower against the gas than experiments do, and was off by 0.38 eV on average (76% of their mean size, or 3.7 decades in a rate at 250 °C), and rev-vdW-DF2 by 0.30 eV (59%). A second check judged r²SCAN+rVV10's mean errors by pass marks that we fixed beforehand. Its measurements are mostly of small molecules, and its desorptions mostly of weakly bound ones, near 200 K. The 55 free-energy barriers to desorption from metals were 22% off, mostly too high, which passes, but is no better than guessing one value for all (rev-vdW-DF2 was 30% off, mostly too low, and misses). Without Au and Ag r²SCAN+rVV10's error is 32%, which would miss. The 31 on bare oxides and graphite were 18% off, which passes (rev-vdW-DF2 was 29% off, and misses). The 20 prefactors of desorption were 1.5 decades off, mostly too high, which only just passes, but is no better than guessing one value for all. The 16 free-energy barriers to a first reaction on metals were 26% off, mostly too low, which misses (rev-vdW-DF2 was 26% off, mostly too low, and misses). The 14 free-energy barriers to a layer's decomposition on metals were 51% off, mostly too high, which misses, and is no better than guessing one value for all (rev-vdW-DF2 was 50% off, and misses). The worst was four times too high, in a perfect layer that left its fragments no free site, and 3 more layers gave no value. The 10 chances that a precursor reacts at a collision were 4.2 decades off, too high in 8, which misses, and is no better than guessing one value for all (rev-vdW-DF2 was 4.0 decades off, too high in 8, and misses). About half of those references are our estimates from the dose that saturates a face, whereas the calculation is for its best site. The 12 chances that H₂ or CH₄ reacts at a collision with a metal were 1.6 decades off, too high in 12, which passes (rev-vdW-DF2 was 1.0 decades off, too high in 10, and passes). The 43 full layers' densities were 27% off, which misses. On metals the outcome was right for 42 of 43 molecules that react on heating, and 18 of 27 that leave whole, which misses. Another 5 of its slowest cases hadn't ended. No rate was checked for a precursor of Mo, Ru or Hf, on a native oxide, or for any precursor on a layer. These are calculated steps on ideal slabs, and no forecast of whether or where a film grows, even where the methods agree. A rule that we built on such steps called 22 of 50 published cases of selective deposition rightly (44%), where always saying “no selectivity” gets 25."], "members": [{"member": "amorphous HfO₂ with 6.7 OH per nm²", "note": "C₂F₃O₂* + H₂O → CF₃COOH + OH*. A stretch of its way has no located saddle, and a higher one may lie there. In r²SCAN+rVV10 its products lie 0.88 eV above that top, which can matter more to its rate. In r²SCAN+rVV10 that rate is 10^-4.8 s⁻¹. The layer is crowded, in that its weakest molecule gains 0.7 eV less than a lone one in r²SCAN+rVV10. Any one molecule's loss can relieve that, so a fast loss may only thin the layer. The energy of C₂F₃O₂* + H₂O → CF₃COOH + OH* with its by-product in the gas is that of the settled product, which is taken to form as that leaves. No barrier to its settling was searched for, so the rate is an upper limit. ", "r²SCAN+rVV10": 1.85, "rev-vdW-DF2": 1.8, "optB88-vdW": 1.74, "HSE06-D3(BJ)": 1.88, "ωB97M-V": 1.84}, {"member": "amorphous SiO₂ with 4.1 OH per nm²", "note": "C₂F₃O₂* + H₂O → CF₃COOH + OH*. Its top has no imaginary vibration among the atoms that were moved, so it's very flat, or needs more of the face to move. Where a top has no imaginary vibration, its softest one is taken as the reaction's. In r²SCAN+rVV10 that rate is 10^-2.3 s⁻¹. The layer is crowded, in that its weakest molecule gains 0.3 eV less than a lone one in r²SCAN+rVV10. Any one molecule's loss can relieve that, so a fast loss may only thin the layer.", "r²SCAN+rVV10": 1.6, "rev-vdW-DF2": 1.63, "optB88-vdW": 1.61, "HSE06-D3(BJ)": 1.71, "ωB97M-V": 1.74}, {"member": "amorphous Si₃N₄ with 4.3 NH₂ and 4.3 NH per nm²", "note": "C₂F₃O₂* + H₂O → CF₃COOH + OH*. A stretch of its way has no located saddle, and a higher one may lie there. In r²SCAN+rVV10 that rate is 10^-0.6 s⁻¹. The layer is crowded, in that its weakest molecule gains 0.5 eV less than a lone one in r²SCAN+rVV10. Any one molecule's loss can relieve that, so a fast loss may only thin the layer.", "r²SCAN+rVV10": 1.42, "rev-vdW-DF2": 1.52, "optB88-vdW": 1.46, "HSE06-D3(BJ)": 1.65, "ωB97M-V": 1.59}, {"member": "bare Cu(111)", "note": "C₂F₃O₂* + H₂O → CF₃COOH + OH*. In r²SCAN+rVV10 its products lie 0.86 eV above that top, which can matter more to its rate. In r²SCAN+rVV10 that rate is 10^0.1 s⁻¹. Its cell is the wider one. The face has rearranged under the bound molecule, in that 3 of its Cu–O bonds parted. The binding includes that, and no barrier to it was searched for. ", "r²SCAN+rVV10": 1.35, "rev-vdW-DF2": 1.32, "optB88-vdW": 1.34}, {"member": "bare Ru(0001)", "note": "C₂F₃O₂* + H₂O → CF₃COOH + OH*. In r²SCAN+rVV10 that rate is 10^0.8 s⁻¹. Its cell is the wider one. The layer is crowded, in that its weakest molecule gains 0.7 eV less than a lone one in r²SCAN+rVV10. Any one molecule's loss can relieve that, so a fast loss may only thin the layer. ", "r²SCAN+rVV10": 1.27, "rev-vdW-DF2": 1.45, "optB88-vdW": 1.44}, {"member": "bare W(110)", "note": "C₂F₃O* + H₂O → C₂HF₃O + OH*. In r²SCAN+rVV10 its products lie 0.99 eV above that top, which can matter more to its rate. In r²SCAN+rVV10 that rate is 10^-1.8 s⁻¹. Its cell is the wider one. The layer is crowded, in that its weakest molecule gains 0.9 eV less than a lone one in r²SCAN+rVV10. Any one molecule's loss can relieve that, so a fast loss may only thin the layer. ", "r²SCAN+rVV10": 1.54, "rev-vdW-DF2": 1.37, "optB88-vdW": 1.37}], "agreement": {"margin": 0.05, "all methods": {"on_each_member's_sign": {"agree": 6, "disagree": 0}, "on_each_pair's_order": {"agree": 10, "disagree": 3, "too_close_to_tell": 2}}, "rev-vdW-DF2 against r²SCAN+rVV10": {"on_each_member's_sign": {"agree": 6, "disagree": 0}, "on_each_pair's_order": {"agree": 11, "disagree": 3, "too_close_to_tell": 1}, "mean_difference": 0.01, "mean_absolute_difference_as_percent_of_the_mean_size": 6.2, "mean_absolute_difference_in_changes_between_members_as_percent_of_their_mean_size": 59.9}, "optB88-vdW against r²SCAN+rVV10": {"on_each_member's_sign": {"agree": 6, "disagree": 0}, "on_each_pair's_order": {"agree": 10, "disagree": 3, "too_close_to_tell": 2}, "mean_difference": -0.0117, "mean_absolute_difference_as_percent_of_the_mean_size": 5.6, "mean_absolute_difference_in_changes_between_members_as_percent_of_their_mean_size": 57.6}, "HSE06-D3(BJ) against r²SCAN+rVV10": {"on_each_member's_sign": {"agree": 3, "disagree": 0}, "on_each_pair's_order": {"agree": 3, "disagree": 0}, "mean_difference": 0.123, "mean_absolute_difference_as_percent_of_the_mean_size": 7.6, "mean_absolute_difference_in_changes_between_members_as_percent_of_their_mean_size": 46.5}, "ωB97M-V against r²SCAN+rVV10": {"on_each_member's_sign": {"agree": 3, "disagree": 0}, "on_each_pair's_order": {"agree": 3, "disagree": 0}, "mean_difference": 0.1, "mean_absolute_difference_as_percent_of_the_mean_size": 6.6, "mean_absolute_difference_in_changes_between_members_as_percent_of_their_mean_size": 41.9}}}]}